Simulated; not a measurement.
{"material": "amorphous SiO₂/largely crystalline HfO₂ with an oxide layer of 75% Lu and 25% Be", "family": "dipole layers between amorphous silica and largely crystalline hafnia", "design": {"dopant": "Lu", "codopant": "Be", "share": 25}, "added_cations_1e14_per_cm2": {"Be": 1.81, "Lu": 5.44}, "method": "Learned potentials made this structure. NEP89 quenched the two films, and PET-MAD relaxed them, and then, with every mass set to 25 u, melted the middle of the stack at 5000 K, held it at 3200 K for 4.5 ps, cooled it to 1400 K in 9 ps and then to 100 K, and relaxed it. r²SCAN at 500 eV (PAW, Γ point, dipole correction) then relaxed it for up to 12 steps, towards 0.12 eV/Å. Atoms tagged 0 stayed where the potentials put them, and those tagged 2 moved as one body. The undoped stacks' and crystalline oxides' values were calculated beforehand in the DFT code, with the same PAW files. A threshold shift is the vacuum step of a blank, which is the same stack with a layer of HfO₂, less this stack's.", "check_against_measurements": "This method missed its check: for six elements, differences between mean shifts were 0.32 V off, where 0.25 was allowed and predicting no change gives 0.44. That supports a large change's direction, and not its size. The other quantities are unchecked. No measured shift was compared for Be. No measured shift was compared for Lu.", "limits": "There is no silicon channel, gate metal or fixed charge, and the layer was put at the interface by hand. The potentials have no explicit long-range electrostatics. PET-MAD's energies favour large dipoles more than r²SCAN's do, so it probably exaggerates differences between layers. The slab's free faces can set its gap. The melt's height is fixed by an assumed volume for each oxide, which the added thickness mostly repeats.", "note": "This is one small glass. Its step scatters from glass to glass by 0.6 to 1.2 V, depending on the layer, so only the mean of many is a prediction. A state's shares are as the DFT code divides it among the atoms, and another division would give other shares.", "zero_of_the_shifts": "The blank only adds HfO₂ to HfO₂, which should shift nothing, yet its vacuum step lies 0.26 ± 0.05 V from that of the stack with no layer, for an unknown cause. So the zero of these shifts is unsure by about that much, and those from the blank were mostly more negative than the measured ones. This layer's mean shift is negative from the blank and positive from the stack with no layer, so the calculation doesn't show which way it moves a threshold.", "threshold_shift_of_all_cells_V": {"mean": -0.246, "standard_error": 0.077, "cells": 128, "mean_from_the_stack_with_no_layer": 0.019}, "r2SCAN": {"vacuum_step_hafnia_less_silica_eV": -0.521, "slab_gap_eV": 3.976, "highest_filled_state_shares": {"O": 0.95, "Si": 0.0, "Hf": 0.05, "Lu": 0.0, "Be": 0.0}, "lowest_empty_state_shares": {"O": 0.49, "Si": 0.02, "Hf": 0.45, "Lu": 0.04, "Be": 0.0}, "threshold_shift_V": -1.156, "largest_force_left_eV_per_angstrom": 0.099, "dopants": {"Be": {"effective_coordination_number": 3.15, "oxygen_bond_angstrom": 1.6, "share_of_its_oxygens_on_Si": 0.71, "share_of_its_oxygens_on_Hf": 0.43}, "Lu": {"effective_coordination_number": 5.59, "oxygen_bond_angstrom": 2.242, "share_of_its_oxygens_on_Si": 0.32, "share_of_its_oxygens_on_Hf": 0.75}}, "Si_O_Si_bridges": 42, "oxygens_on_one_Si": 12, "O_O_bonds": 0}, "structure_from_the_learned_potentials": {"cell_angstrom": [10.5, 10.5, 29.0], "elements": "O O O O Si O O Si Si Si O O Si O O O O Si Si O O O O O Si Si O Si O O O O O Si Si Si O Si Si Si Si O O O O O O Si O O O O O O O O O O Si Si Si O O Si O O Si O O O Si O O O Hf O O Hf O O O Hf O O Hf O Hf Hf O O O O Hf Hf Hf O O O Hf Hf O O O O O O O Hf Hf Hf Hf O O Hf Hf O O O O Hf O O Hf Hf O Hf O Hf O O O Hf O O O O O O Hf O O O O O O O Lu O Lu O O Be Lu O Be Lu Lu O Lu O O O O", "tags": "0100101111100111011011101001101010000000011100100110101000010000011011102121121212222122211211122112222222111111122211111211211212121212222212111111111111111111111", "positions_angstrom": [[6.782, 2.084, 7.602], [8.826, 8.715, 10.834], [2.41, 1.189, 8.399], [6.141, 0.869, 5.362], [2.221, 7.852, 13.824], [6.708, 7.78, 6.63], [8.67, 8.519, 15.032], [10.487, 2.078, 10.974], [10.413, 4.994, 9.878], [7.783, 7.184, 15.124], [5.646, 10.173, 15.921], [4.824, 8.987, 5.483], [7.979, 6.825, 7.048], [4.949, 2.314, 12.156], [4.626, 6.13, 10.016], [5.604, 4.688, 11.876], [10.348, 5.186, 8.284], [2.455, 0.467, 9.854], [8.452, 7.363, 10.035], [9.706, 1.882, 8.004], [1.419, 1.405, 10.687], [9.099, 10.409, 13.134], [9.416, 6.113, 10.472], [5.014, 4.557, 7.799], [5.237, 0.859, 11.324], [10.426, 5.354, 6.668], [1.465, 5.712, 6.216], [9.473, 4.937, 14.07], [2.058, 9.428, 9.487], [2.702, 5.34, 8.494], [1.295, 5.226, 10.712], [10.083, 3.88, 6.112], [6.326, 7.804, 14.701], [9.359, 0.531, 8.839], [7.016, 2.098, 5.989], [4.957, 0.007, 6.09], [5.346, 5.989, 5.54], [6.513, 0.741, 8.459], [1.21, 9.049, 8.122], [5.143, 7.518, 6.15], [9.977, 2.309, 6.458], [7.009, 6.788, 10.525], [0.339, 4.973, 13.172], [7.214, 1.545, 14.728], [9.336, 6.486, 6.173], [7.905, 10.429, 8.477], [3.801, 0.414, 10.724], [2.366, 6.455, 7.367], [0.948, 1.643, 6.123], [10.209, 2.261, 12.489], [6.129, 1.143, 9.979], [7.331, 5.355, 7.238], [1.099, 7.439, 14.992], [8.602, 1.874, 5.649], [3.977, 3.589, 10.053], [1.222, 7.476, 7.912], [6.362, 3.542, 5.589], [3.753, 7.246, 7.013], [2.174, 0.802, 6.803], [5.662, 6.303, 11.263], [5.979, 4.816, 6.519], [10.334, 9.829, 8.398], [5.356, 10.391, 7.688], [4.13, 4.898, 9.115], [1.809, 9.721, 6.775], [5.206, 7.202, 12.452], [4.276, 3.709, 11.634], [3.577, 0.885, 5.982], [9.436, 0.823, 10.467], [8.5, 3.645, 13.841], [1.683, 5.249, 12.273], [8.545, 7.534, 8.368], [7.62, 5.629, 21.811], [8.4, 9.479, 18.549], [2.368, 6.748, 22.108], [3.977, 9.017, 18.389], [2.931, 4.159, 12.44], [9.37, 1.496, 22.109], [10.39, 5.88, 17.966], [7.617, 8.155, 21.619], [4.13, 1.935, 17.684], [4.118, 4.164, 23.208], [4.11, 2.907, 21.625], [5.868, 8.12, 23.571], [2.367, 1.499, 22.109], [7.685, 4.643, 19.042], [5.87, 6.746, 22.103], [4.117, 9.413, 23.206], [2.37, 5.314, 23.638], [5.278, 5.408, 14.562], [1.648, 9.26, 13.353], [0.615, 8.154, 21.622], [7.717, 8.001, 19.571], [9.421, 1.768, 14.219], [3.945, 3.077, 19.411], [5.871, 5.312, 23.632], [0.616, 2.905, 21.627], [5.805, 2.115, 19.974], [4.235, 8.839, 16.317], [5.869, 1.497, 22.108], [9.369, 2.869, 23.58], [2.366, 8.121, 23.577], [5.868, 0.061, 23.634], [2.369, 0.063, 23.636], [4.118, 0.382, 21.816], [7.618, 2.904, 21.624], [0.874, 9.285, 18.771], [7.631, 2.737, 19.482], [5.908, 1.66, 16.448], [8.75, 4.855, 17.389], [2.412, 10.468, 18.435], [2.272, 6.669, 12.716], [9.278, 1.558, 19.965], [0.618, 9.41, 23.207], [7.619, 9.409, 23.205], [9.369, 0.059, 23.636], [4.632, 4.868, 18.576], [9.414, 2.983, 17.906], [6.516, 3.73, 16.379], [9.323, 0.672, 17.852], [9.337, 7.022, 19.967], [7.619, 0.38, 21.818], [4.088, 6.912, 18.9], [4.788, 4.889, 16.433], [9.367, 8.118, 23.574], [0.788, 7.349, 19.173], [0.934, 1.272, 17.797], [7.62, 4.163, 23.204], [4.601, 2.504, 15.084], [9.367, 5.312, 23.634], [9.4, 0.394, 15.921], [0.619, 4.161, 23.211], [2.506, 1.438, 19.924], [5.867, 2.872, 23.576], [2.863, 4.334, 16.129], [0.619, 0.378, 21.816], [0.62, 5.627, 21.818], [2.367, 2.871, 23.581], [9.37, 6.746, 22.105], [4.11, 8.157, 21.622], [5.915, 7.154, 19.819], [4.117, 5.631, 21.817], [0.774, 1.808, 14.847], [2.431, 6.737, 20.073], [4.768, 6.899, 16.953], [5.984, 10.436, 12.369], [0.662, 2.757, 19.375], [10.086, 3.423, 10.177], [7.016, 9.904, 14.122], [2.238, 3.975, 19.07], [2.223, 7.106, 17.681], [5.14, 6.948, 13.973], [2.566, 2.128, 15.884], [7.774, 6.455, 16.57], [9.085, 9.995, 11.584], [1.327, 5.782, 16.337], [6.257, 3.534, 13.993], [7.386, 1.433, 17.849], [0.053, 9.423, 14.734], [9.977, 4.777, 15.605], [8.426, 6.178, 13.969], [3.7, 7.857, 14.566], [2.768, 10.274, 16.396]]}, "structure_after_r2SCAN": {"cell_angstrom": [10.5, 10.5, 29.0], "elements": "O O O O Si O O Si Si Si O O Si O O O O Si Si O O O O O Si Si O Si O O O O O Si Si Si O Si Si Si Si O O O O O O Si O O O O O O O O O O Si Si Si O O Si O O Si O O O Si O O O Hf O O Hf O O O Hf O O Hf O Hf Hf O O O O Hf Hf Hf O O O Hf Hf O O O O O O O Hf Hf Hf Hf O O Hf Hf O O O O Hf O O Hf Hf O Hf O Hf O O O Hf O O O O O O Hf O O O O O O O Lu O Lu O O Be Lu O Be Lu Lu O Lu O O O O", "tags": "0100101111100111011011101001101010000000011100100110101000010000011011102121121212222122211211122112222222111111122211111211211212121212222212111111111111111111111", "positions_angstrom": [[6.782, 2.084, 7.602], [8.796, 8.72, 10.818], [2.41, 1.189, 8.399], [6.141, 0.869, 5.362], [2.316, 7.833, 13.691], [6.708, 7.78, 6.63], [8.81, 8.535, 14.886], [10.51, 2.093, 10.961], [10.422, 4.987, 9.874], [7.913, 7.223, 15.118], [5.713, 10.168, 15.824], [4.824, 8.987, 5.483], [7.979, 6.825, 7.048], [4.97, 2.286, 12.134], [4.62, 6.126, 10.022], [5.631, 4.652, 11.822], [10.348, 5.186, 8.284], [2.464, 0.453, 9.849], [8.472, 7.355, 10.026], [9.706, 1.882, 8.004], [1.428, 1.4, 10.658], [9.118, 10.466, 13.046], [9.486, 6.151, 10.478], [5.014, 4.557, 7.799], [5.251, 0.831, 11.312], [10.426, 5.354, 6.668], [1.465, 5.712, 6.216], [9.491, 4.894, 13.981], [2.07, 9.417, 9.476], [2.702, 5.34, 8.494], [1.332, 5.164, 10.664], [10.083, 3.88, 6.112], [6.412, 7.785, 14.738], [9.359, 0.531, 8.839], [7.016, 2.098, 5.989], [4.957, 0.007, 6.09], [5.346, 5.989, 5.54], [6.513, 0.741, 8.459], [1.21, 9.049, 8.122], [5.143, 7.518, 6.15], [9.977, 2.309, 6.458], [7.044, 6.699, 10.439], [0.383, 5.009, 13.126], [7.252, 1.537, 14.613], [9.336, 6.486, 6.173], [7.905, 10.429, 8.477], [3.813, 0.4, 10.708], [2.366, 6.455, 7.367], [0.948, 1.643, 6.123], [10.332, 2.308, 12.484], [6.138, 1.152, 9.973], [7.331, 5.355, 7.238], [1.205, 7.449, 14.862], [8.602, 1.874, 5.649], [3.986, 3.57, 10.025], [1.222, 7.476, 7.912], [6.362, 3.542, 5.589], [3.753, 7.246, 7.013], [2.174, 0.802, 6.803], [5.712, 6.268, 11.229], [5.979, 4.816, 6.519], [10.334, 9.829, 8.398], [5.356, 10.391, 7.688], [4.13, 4.898, 9.115], [1.809, 9.721, 6.775], [5.369, 7.196, 12.428], [4.296, 3.677, 11.603], [3.577, 0.885, 5.982], [9.446, 0.838, 10.462], [8.531, 3.622, 13.658], [1.729, 5.224, 12.219], [8.545, 7.534, 8.368], [7.703, 5.532, 21.661], [8.441, 9.393, 18.444], [2.451, 6.652, 21.958], [4.04, 8.913, 18.232], [2.951, 4.111, 12.41], [9.453, 1.4, 21.959], [10.478, 5.752, 17.846], [7.7, 8.059, 21.469], [4.171, 1.788, 17.556], [4.201, 4.068, 23.058], [4.193, 2.811, 21.475], [5.951, 8.024, 23.421], [2.45, 1.403, 21.959], [7.716, 4.588, 18.931], [5.953, 6.65, 21.953], [4.2, 9.317, 23.056], [2.454, 5.218, 23.488], [5.308, 5.374, 14.476], [1.762, 9.231, 13.171], [0.698, 8.058, 21.472], [7.779, 7.859, 19.395], [9.437, 1.724, 14.15], [4.025, 2.947, 19.305], [5.954, 5.216, 23.481], [0.699, 2.809, 21.477], [5.894, 2.03, 19.823], [4.365, 8.737, 16.196], [5.952, 1.4, 21.958], [9.452, 2.773, 23.429], [2.449, 8.025, 23.427], [5.951, -0.036, 23.484], [2.452, -0.034, 23.485], [4.201, 0.286, 21.666], [7.701, 2.808, 21.474], [0.909, 9.244, 18.554], [7.72, 2.68, 19.366], [6.003, 1.619, 16.367], [8.779, 4.791, 17.294], [2.503, 10.376, 18.262], [2.372, 6.634, 12.598], [9.379, 1.462, 19.818], [0.701, 9.314, 23.056], [7.702, 9.313, 23.054], [9.452, -0.037, 23.486], [4.686, 4.724, 18.397], [9.474, 2.939, 17.821], [6.654, 3.728, 16.279], [9.386, 0.574, 17.781], [9.422, 6.938, 19.817], [7.702, 0.284, 21.667], [4.147, 6.769, 18.752], [4.775, 4.706, 16.29], [9.45, 8.022, 23.424], [0.853, 7.285, 19.013], [1.088, 1.266, 17.574], [7.703, 4.066, 23.054], [4.688, 2.62, 15.096], [9.45, 5.216, 23.483], [9.354, 0.396, 15.844], [0.702, 4.065, 23.06], [2.581, 1.32, 19.769], [5.95, 2.776, 23.426], [2.79, 4.195, 16.048], [0.702, 0.282, 21.666], [0.703, 5.53, 21.667], [2.45, 2.775, 23.431], [9.453, 6.649, 21.954], [4.193, 8.06, 21.472], [5.966, 7.045, 19.67], [4.2, 5.534, 21.666], [0.854, 1.342, 14.67], [2.497, 6.717, 19.926], [4.773, 6.76, 16.797], [6.01, 10.392, 12.326], [0.764, 2.703, 19.225], [10.048, 3.425, 10.169], [7.101, 9.881, 14.07], [2.352, 3.937, 19.205], [2.267, 7.005, 17.536], [5.238, 6.917, 13.942], [2.557, 1.97, 15.791], [7.973, 6.569, 16.601], [9.089, 10.013, 11.535], [1.346, 5.734, 16.169], [6.331, 3.532, 13.891], [7.463, 1.366, 17.748], [0.267, 9.534, 14.659], [10.0, 4.607, 15.496], [8.454, 6.141, 13.978], [3.792, 7.835, 14.43], [2.838, 10.137, 16.215]]}, "run_times": ["melt and quench of 2 cells with the learned potential PET-MAD, 64 runs (163 atoms): 2,660 to 5,688 s each on 4 vCPUs (AMD EPYC, Intel Xeon).", "r²SCAN relaxation, 128 runs (163 atoms): 134 to 571 s each on 16 vCPUs (AMD EPYC, Intel Xeon).", "HSE06 single point, 4 runs (163 atoms): 427 to 854 s each on 16 vCPUs (AMD EPYC, Intel Xeon)."]}